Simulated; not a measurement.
{"formula": "Rb2AgTaS4", "space_group": "Fddd", "property": "infrared spectrum", "method": {"name": "r²SCAN+rVV10, from the harmonic vibrations at Γ and the Born charges, with the response to a field in r²SCAN", "program": "dft", "known_error": "In our tests of r²SCAN on 200 measured infrared and Raman lines of 41 crystals, half of the frequencies were within 1.6% and nine in ten within 7%, soft ones worst, but no intensity was compared with a measurement."}, "notes": ["By symmetry, the optical modes are 4Ag + 6B1g + 7B2g + 7B3g, seen in Raman spectra alone; 5B1u + 6B2u + 6B3u, seen in infrared spectra alone; and 4Au, seen in neither.", "Only a few kinds of bond are examined in naming a mode's motion, so it may also stretch others.", "The lines are at their harmonic, transverse frequencies. Stability away from Γ wasn't calculated. Intensities are areas, averaged over directions and for a mole of the formula as it's written. A relative one has the largest as 100, and is null where symmetry forbids the line. Brackets give the direction of the field that is absorbed. Only the main shares of the kinetic energy are given.", "The values leave out spin–orbit coupling.", "The remaining notes are on the crystal's structure and ground state.", "r²SCAN+rVV10 puts Cu's and Ag's filled d levels too high, so such a compound's gap is typically 0.6 to 1.1 eV too narrow, and can close."], "caution": "Some of these results are doubtful; see the notes after them.", "structure": {"origin_choice": 2, "cell": {"a": 5.923, "b": 13.451, "c": 23.282}, "sites": [["Rb", "16g", 0.125, 0.125, 0.4443], ["Ag", "8a", 0.125, 0.125, 0.125], ["Ta", "8b", 0.125, 0.125, 0.625], ["S", "32h", 0.09, 0.274, 0.9322]], "relaxed_in": "r²SCAN+rVV10", "starting_structure": "a measured one from the Crystallography Open Database"}, "values": {"infrared_active_lines": 17, "strongest_line_cm-1": 397, "its_intensity_km_per_mol": 395, "total_intensity_km_per_mol": 1100, "highest_polar_longitudinal_frequency_cm-1": 423, "lines": [{"frequency_cm-1": 10, "symmetry": "B3g", "relative_intensity": null, "raman_active": true, "kinetic_energy": "Rb 76%, S 22%"}, {"frequency_cm-1": 26, "symmetry": "B2g", "relative_intensity": null, "raman_active": true, "kinetic_energy": "Ta 32%, Ag 31%, S 23%"}, {"frequency_cm-1": 28, "symmetry": "B3g", "relative_intensity": null, "raman_active": true, "kinetic_energy": "Ta 38%, S 25%, Ag 23%"}, {"frequency_cm-1": 40, "symmetry": "B1g", "relative_intensity": null, "raman_active": true, "kinetic_energy": "Ag 79%"}, {"frequency_cm-1": 43, "symmetry": "B2g", "relative_intensity": null, "raman_active": true, "kinetic_energy": "Rb 84%"}, {"frequency_cm-1": 46, "symmetry": "B3u (∥ a)", "relative_intensity": 4, "raman_active": false, "kinetic_energy": "Rb 82%"}, {"frequency_cm-1": 48, "symmetry": "B2u (∥ b)", "relative_intensity": 2, "raman_active": false, "kinetic_energy": "Rb 79%, Ag 16%"}, {"frequency_cm-1": 51, "symmetry": "B1u (∥ c)", "relative_intensity": 0, "raman_active": false, "kinetic_energy": "Ag 71%"}, {"frequency_cm-1": 65, "symmetry": "B2u (∥ b)", "relative_intensity": 0, "raman_active": false, "kinetic_energy": "Ag 55%, Rb 18%, Ta 16%"}, {"frequency_cm-1": 67, "symmetry": "B2g", "relative_intensity": null, "raman_active": true, "kinetic_energy": "Ag 48%, Ta 20%, Rb 18%"}, {"frequency_cm-1": 69, "symmetry": "B1g", "relative_intensity": null, "raman_active": true, "kinetic_energy": "Rb 38%, Ta 36%, S 17%"}, {"frequency_cm-1": 74, "symmetry": "B3u (∥ a)", "relative_intensity": 4, "raman_active": false, "kinetic_energy": "S 49%, Rb 42%"}, {"frequency_cm-1": 78, "symmetry": "Ag", "relative_intensity": null, "raman_active": true, "kinetic_energy": "Rb 98%"}, {"frequency_cm-1": 79, "symmetry": "B1g", "relative_intensity": null, "raman_active": true, "kinetic_energy": "Rb 61%, Ta 25%"}, {"frequency_cm-1": 83, "symmetry": "B3u (∥ a)", "relative_intensity": 0, "raman_active": false, "kinetic_energy": "S 49%, Rb 47%"}, {"frequency_cm-1": 84, "symmetry": "B1u (∥ c)", "relative_intensity": 12, "raman_active": false, "kinetic_energy": "Rb 59%, Ta 30%"}, {"frequency_cm-1": 86, "symmetry": "B3g", "relative_intensity": null, "raman_active": true, "kinetic_energy": "Rb 87%"}, {"frequency_cm-1": 87, "symmetry": "Au", "relative_intensity": null, "raman_active": false, "kinetic_energy": "Rb 99%"}, {"frequency_cm-1": 87, "symmetry": "B2u (∥ b)", "relative_intensity": 13, "raman_active": false, "kinetic_energy": "Rb 73%, Ta 17%"}, {"frequency_cm-1": 91, "symmetry": "B2g", "relative_intensity": null, "raman_active": true, "kinetic_energy": "Rb 83%"}, {"frequency_cm-1": 91, "symmetry": "B3g", "relative_intensity": null, "raman_active": true, "kinetic_energy": "S 76%, Rb 23%"}, {"frequency_cm-1": 139, "symmetry": "B3u (∥ a)", "relative_intensity": 1, "raman_active": false, "kinetic_energy": "Ag 64%, Ta 25%"}, {"frequency_cm-1": 141, "symmetry": "B3g", "relative_intensity": null, "raman_active": true, "kinetic_energy": "Ag 62%, Ta 27%"}, {"frequency_cm-1": 151, "symmetry": "B1g", "relative_intensity": null, "raman_active": true, "kinetic_energy": "S 86%"}, {"frequency_cm-1": 152, "symmetry": "B1u (∥ c)", "relative_intensity": 0, "raman_active": false, "kinetic_energy": "S 85%"}, {"frequency_cm-1": 155, "symmetry": "B2u (∥ b)", "relative_intensity": 0, "raman_active": false, "kinetic_energy": "S 84%"}, {"frequency_cm-1": 159, "symmetry": "B2g", "relative_intensity": null, "raman_active": true, "kinetic_energy": "S 82%"}, {"frequency_cm-1": 174, "symmetry": "Ag", "relative_intensity": null, "raman_active": true, "kinetic_energy": "S 98%"}, {"frequency_cm-1": 176, "symmetry": "Au", "relative_intensity": null, "raman_active": false, "kinetic_energy": "S 99%"}, {"frequency_cm-1": 198, "symmetry": "B1u (∥ c)", "relative_intensity": 5, "raman_active": false, "kinetic_energy": "S 91%"}, {"frequency_cm-1": 201, "symmetry": "B1g", "relative_intensity": null, "raman_active": true, "kinetic_energy": "S 92%"}, {"frequency_cm-1": 202, "symmetry": "B2u (∥ b)", "relative_intensity": 5, "raman_active": false, "kinetic_energy": "S 90%"}, {"frequency_cm-1": 203, "symmetry": "B2g", "relative_intensity": null, "raman_active": true, "kinetic_energy": "S 90%"}, {"frequency_cm-1": 244, "symmetry": "B3g", "relative_intensity": null, "raman_active": true, "kinetic_energy": "S 82%"}, {"frequency_cm-1": 244, "symmetry": "B3u (∥ a)", "relative_intensity": 21, "raman_active": false, "kinetic_energy": "S 82%"}, {"frequency_cm-1": 251, "symmetry": "Ag", "relative_intensity": null, "raman_active": true, "kinetic_energy": "S 100%"}, {"frequency_cm-1": 252, "symmetry": "Au", "relative_intensity": null, "raman_active": false, "kinetic_energy": "S 100%"}, {"frequency_cm-1": 397, "symmetry": "B3u (∥ a)", "relative_intensity": 100, "raman_active": false, "kinetic_energy": "S 80%, Ta 20%", "motion": "stretches Ta–S"}, {"frequency_cm-1": 403, "symmetry": "B2u (∥ b)", "relative_intensity": 63, "raman_active": false, "kinetic_energy": "S 78%, Ta 21%", "motion": "stretches Ta–S"}, {"frequency_cm-1": 405, "symmetry": "B3g", "relative_intensity": null, "raman_active": true, "kinetic_energy": "S 81%, Ta 18%", "motion": "stretches Ta–S"}, {"frequency_cm-1": 409, "symmetry": "B1u (∥ c)", "relative_intensity": 47, "raman_active": false, "kinetic_energy": "S 79%, Ta 20%", "motion": "stretches Ta–S"}, {"frequency_cm-1": 413, "symmetry": "B2g", "relative_intensity": null, "raman_active": true, "kinetic_energy": "S 80%, Ta 20%", "motion": "stretches Ta–S"}, {"frequency_cm-1": 425, "symmetry": "B1g", "relative_intensity": null, "raman_active": true, "kinetic_energy": "S 81%, Ta 19%", "motion": "stretches Ta–S"}, {"frequency_cm-1": 428, "symmetry": "Au", "relative_intensity": null, "raman_active": false, "kinetic_energy": "S 100%", "motion": "stretches Ta–S"}, {"frequency_cm-1": 430, "symmetry": "Ag", "relative_intensity": null, "raman_active": true, "kinetic_energy": "S 100%", "motion": "stretches Ta–S"}]}, "ground_state": {"method": "r²SCAN+rVV10", "program": "dft", "energy_above_hull_meV_per_atom": 0, "magnetic_order": "none"}, "notes_on_the_results": {"notes": ["The Born charges, as means over directions and each element's atoms, are 1.26 for Rb, 0.40 for Ag, 2.36 for Ta and −1.32 for S. A line's dipole needn't follow from the mean Born charges, since their principal values run from 1.55 to 3.58 for Ta and from −2.42 to −0.59 for S.", "The lowest vibration at Γ, at 10 cm⁻¹, is too near zero to tell whether the crystal would distort."]}, "run_times": {"this_property": ["r²SCAN+rVV10 finite-difference Γ-point phonons with their ground state (16 atoms, 40 k-points): 1.8 min on 16 vCPUs (AMD EPYC).", "r²SCAN DFPT permittivity and Born charges with their ground state (16 atoms, 40 k-points, further k-points of its own for the field's response): 22 s on 16 vCPUs (AMD EPYC).", "Together these used 34 vCPU-minutes."]}}